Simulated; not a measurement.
{"formula": "Ag7RhF12", "space_group": "R-3", "property": "plasma frequency and Fermi velocity", "method": {"name": "r²SCAN", "program": "The DFT code and BoltzTraP2 26.3.1", "known_error": "In our tests on 28 metals, its plasma frequencies missed the measured ones by 13% in the median and were mostly too high, most of all in the magnets Fe and FeSn, at 1.7 and 2.6 times the measured."}, "notes": ["BoltzTraP2 interpolated the bands from 2754 irreducible k-points. The sums over the Fermi surface are at 300 K, without spin–orbit coupling. The plasma frequency is Drude's, unscreened. All electrons are taken to have one mean free path λ, which isn't calculated. Correlations that make electrons heavier are left out.", "These are the figures of the magnetic order that is given, and can change much with that order.", "The remaining notes are on the crystal's structure and ground state.", "Without a U, r²SCAN can turn an insulating oxide or halide with moments into a metal.", "r²SCAN can give a metal moments that are too large, or that the real one lacks, and can choose the wrong order."], "caution": "The crystal's structure or ground state is in some doubt; see the notes after the results.", "structure": {"cell": {"a": 12.58, "c": 6.51}, "sites": [["Ag", "3a", 0, 0, 0], ["Ag", "18f", -0.0044, 0.4281, 0.1776], ["Rh", "3b", 0, 0, 0.5], ["F", "18f", 0.0116, 0.1293, 0.6831], ["F", "18f", 0.0477, 0.4284, 0.78]], "relaxed_in": "r²SCAN", "starting_structure": "a calculated one from the Alexandria database"}, "values": {"plasma_frequency_eV": 0.69, "rms_fermi_velocity_1e5_m_per_s": 0.83, "resistivity_times_mean_free_path_1e-16_ohm_m2": 104, "lowest_plasma_frequency_eV": 0.62, "highest_plasma_frequency_eV": 0.8, "resistivity_times_mean_free_path_along_best_axis_1e-16_ohm_m2": 74.5, "resistivity_times_mean_free_path_along_worst_axis_1e-16_ohm_m2": 129, "spin_polarisation_of_current_percent": -99}, "ground_state": {"method": "r²SCAN", "program": "dft", "energy_above_hull_meV_per_atom": 70, "magnetic_order": "ferromagnetic"}, "notes_on_the_results": {"notes": ["The plasma frequency is 0.62 eV in the ab plane and 0.80 along c, with a root mean square of 0.69.", "The resistivity times λ is 129 × 10⁻¹⁶ Ω m² in the ab plane and 74.5 along c, with a harmonic mean of 104.", "The mean plasma frequency is 0.06 eV for the majority spin and 0.69 eV for the minority spin, which add in squares. In these sums the two spins have 0.00 and 0.38 states per eV and atom. With one relaxation time, the current's spin polarisation is 99%, in favour of the minority spin.", "The remaining notes are on the crystal's structure and ground state.", "The Rh ions lie on a symmetry axis and, by a rough count from the net moment, may have their d level partly filled, and no run started from a Jahn–Teller distortion that alternates from ion to ion. So r²SCAN could have missed a gap that needs such a distortion, or an order of the orbitals or charges."]}, "run_times": {"this_property": ["r²SCAN single point with band energies, 20 runs (20 atoms, 320 k-points, spin-polarised): from 33 s (bands at 50 k-points) to 1.9 min (bands at 320 k-points) on 16 vCPUs (AMD EPYC), summing to 22 min.", "BoltzTraP2, band interpolation and Boltzmann transport, 5 runs (20 atoms): from 5 s (12 bands, 50 irreducible k-points) to 54 s (13 bands, 2,754 irreducible k-points) on 4 vCPUs (AMD EPYC), summing to 82 s.", "Together these used 5.8 vCPU-hours."]}}